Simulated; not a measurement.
{"formula": "BaS", "space_group": "Fm-3m", "property": "point defect", "of": {"defect": "Sr on Ba's site"}, "method": {"name": "r²SCAN+rVV10 supercell at one k-point, searched from several starting structures in PBEsol, corrected for its size, and set against HSE06's band edges", "program": "VASP 6.6.1, with our DFT code for the band edges and the permittivity, and pydefect 0.10.1 for the correction"}, "notes": ["Charges from +2 to −2 were calculated, in a supercell of 54 atoms whose images lie 13.6 Å apart. There, at one mean-value k-point, away from Γ, VASP relaxed 16 defect structures with PBEsol, and then, with r²SCAN+rVV10, the best at each charge that the defect held. A relaxation stops, often at its first step in the second functional, once it is predicted to gain under 4 meV more in the first or 8 meV in the second, and that gain is counted. One that runs out of steps may have up to 50 meV left. The size correction (after Kumagai and Oba) uses a static permittivity of 12.7.", "An electron that might trap itself beside it wasn't sought. Only the nearest neighbours are listed, so longer bonds may be left out. HSE06 often makes so wide a gap too narrow, by a few tenths of an eV or, in the widest, by over 2 eV, so levels may lie further from one edge or both than is given, and one just inside the true gap may be missed. The edges' error also passes into the formation energies of charged states, and of those with a shallow or localised carrier.", "The remaining notes are on the crystal's structure and ground state.", "The gap in r²SCAN+rVV10 is typically 20 to 30% too narrow, by our tests."], "values": {"host_band_gap_eV": 3.12, "stable_charges": [0], "transition_levels": [], "formation_energy_with_fermi_level_at_valence_band_top_eV": {"+2": 0.22, "0": 0.04}, "formation_energy_with_fermi_level_in_mid_gap_eV": 0.04, "growth_for_these_energies": {"favours_the_defect": "most", "chemical_potentials_from_elements_at_0_K_eV": {"Sr": -0.08, "Ba": 0.0}, "in_equilibrium_with": ["solid SrS from the Materials Project"]}}, "structure": {"cell": {"a": 6.392}, "sites": [["Ba", "4a", 0, 0, 0], ["S", "4b", 0.5, 0.5, 0.5]], "relaxed_in": "r²SCAN+rVV10", "starting_structure": "a measured one from the Crystallography Open Database"}, "ground_state": {"method": "r²SCAN+rVV10", "program": "our DFT code", "energy_above_hull_meV_per_atom": 0, "magnetic_order": "none"}, "notes_on_the_results": {"notes": ["Aligned by the mean electrostatic potential, HSE06's valence-band top lies 0.40 eV below r²SCAN+rVV10's, and its conduction-band bottom 0.31 eV above r²SCAN+rVV10's, whose gap is 2.41 eV with the supercell's settings. Unless it is said below, a deep level stays put while those edges move, so its depth changes by that edge's shift.", "The defect is neutral at every Fermi level, with no level in the gap. No positive state was found to be stable in the gap (though the crossing (+2/0) lies only 0.09 eV inside the valence band).", "At a charge of 0, it has 6 S at 3.12 Å, where Ba had 6 S at 3.20 Å.", "At a charge of +2 it or the atoms near it can rearrange, but the best such structure that was found misses being stable by 0.18 eV where it comes nearest: it has 6 S at 2.89 to 3.15 Å, where Ba had 6 S at 3.20 Å, and lies 0.5 Å off the site, and 2 S atoms have moved 1.2 Å towards the defect's site, and two S have formed a bond of 2.13 Å."], "on_the_method": {"known_error": "This sort of defect wasn't checked systematically, but donors' levels deeper than 0.1 eV were 0.4 eV from measured ones on average, and anion vacancies' 0.6 eV; formation energies were 0.5 eV off for Schottky and Frenkel pairs, nearly all in halides, and a like calculation of neutral oxygen vacancies was 0.8 eV off."}}, "run_times": {"this_property": ["Our DFT code, r²SCAN single point, 2 runs (2 atoms): 4 s (5×5×5 k-mesh) and 4 s (8×8×8 k-mesh) on 4 vCPUs (AMD EPYC).", "Our DFT code, r²SCAN single point with band energies, 3 runs (2 atoms, 5×5×5 k-mesh): from 3 s (bands at 6 k-points) to 5 s (bands at 47 k-points) on 4 vCPUs (AMD EPYC), summing to 12 s.", "Our DFT code, HSE06 single point with band energies (2 atoms, 5×5×5 k-mesh, bands at 2 k-points): 10 s on 16 vCPUs (Intel Xeon).", "Our DFT code, r²SCAN single point with band energies (2 atoms, 7×7×7 k-mesh, bands at 4 k-points): 4 s on 4 vCPUs (Intel Xeon).", "Our DFT code, r²SCAN DFPT Γ-point phonons, permittivity and Born charges with their ground state (2 atoms, 6×6×6 k-mesh, further k-points of its own for the field's response): 11 s on 4 vCPUs (Intel Xeon).", "pydefect, finite-size charge corrections, 15 runs: 2 s each on 4 vCPUs, summing to 30 s.", "Its runs, timed or not, include those on the perfect crystal, and any on an element, but not those behind its hull of competing phases."]}}